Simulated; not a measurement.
{"formula": "Sr2YGaS5", "space_group": "Cmc2_1", "property": "lattice thermal conductivity", "of": {"temperature_K": 300}, "method": {"name": "the phonons' Boltzmann equation with three-phonon, four-phonon and isotope scattering, and wave-like tunnelling between branches, on forces from r²SCAN", "program": "The DFT code, phono3py 4.13 and FourPhonon 1.3, with our own scripts for the force constants", "known_error": "In our test of r²SCAN near 300 K on 44 crystals that are bonded in three dimensions, it lay typically 13% above single crystals' measured values and 50% above polycrystals', and one in ten was off by a factor of 2."}, "notes": ["The crystal is taken as perfectly ordered, and any mixing of its elements on one kind of site, as in a solid solution, would usually lower the conductivity, and greatly if their masses differ widely.", "The conductivity is a mean over directions, for the perfect lattice as it is at 0 K, whether or not that survives to this temperature.", "The force constants were fitted to the forces in 78 randomly displaced supercells, with Born charges found by perturbation theory with r²SCAN.", "The strongest bonds set the cubic forces' share, which says little of a loosely held atom.", "The carriers' medians are weighted by the heat that each mode carries, and that of the free path needn't be the product of the other two. These medians follow whichever modes still carry the heat, so more scattering can raise them.", "The carriers' speed along a direction is only its part that way, and the figures that name no direction are of the mean.", "Branches are counted from the lowest at each wavevector.", "The phonons' mesh has 390 wavevectors, and a listed mode's share of the heat is that of all its equivalent wavevectors together. The modes nearest Γ also stand for the longer waves that the mesh misses, so their shares, and those of the lowest frequencies, depend on the mesh.", "Tunnelling between branches is in the conductivity, and is left out of the shares of the heat and of the medians.", "An element's sites are numbered in the order in which the structure lists them.", "Wavevectors q are in the reciprocal axes of the conventional cell.", "The remaining notes are on the crystal's structure and ground state.", "The gap in r²SCAN is typically 20 to 30% too narrow, by our tests."], "structure": {"cell": {"a": 3.94, "b": 17.787, "c": 12.364}, "sites": [["Sr", "4a", 0, 0.1158, 0], ["Sr", "4a", 0, 0.126, 0.3568], ["Y", "4a", 0, 0.2069, 0.6545], ["Ga", "4a", 0, 0.4439, 0.2515], ["S", "4a", 0, 0.0438, 0.6482], ["S", "4a", 0, 0.2935, 0.0069], ["S", "4a", 0, 0.319, 0.3097], ["S", "4a", 0, 0.3542, 0.6755], ["S", "4a", 0, 0.4975, 0.9094]], "relaxed_in": "r²SCAN", "starting_structure": "a calculated one from the Alexandria database"}, "values": {"conductivity_W_per_m_K": 2.4, "conductivity_by_axis_W_per_m_K": {"a": 4.3, "b": 1.3, "c": 1.7}, "isotopically_pure_conductivity_W_per_m_K": 2.4, "conductivity_in_100_nm_grains_W_per_m_K": 1.8, "conductivity_by_axis_within_one_100_nm_grain_W_per_m_K": {"a": 3.4, "b": 0.85, "c": 1.2}, "frequency_below_which_heat_is_carried_in_100_nm_grains_cm-1": {"50%": 62, "90%": 141}, "percent_of_heat_by_the_lowest_three_branches_in_100_nm_grains": 43, "lattice_thermal_diffusivity_mm2_per_s": 1.5, "isochoric_heat_capacity_MJ_per_m3_K": 1.59, "heat_carriers": {"median_free_path_nm": 22, "median_speed_km_per_s": 2.3, "median_lifetime_ps": 8.9, "percent_of_heat_capacity_that_carries_half_the_heat": 1.1}, "heat_carriers_along_the_best_direction": {"median_speed_km_per_s": 1.8, "median_lifetime_ps": 6.3, "percent_of_heat_capacity_that_carries_half_the_heat": 1.7}, "heat_carriers_along_the_worst_direction": {"median_speed_km_per_s": 2.0, "median_lifetime_ps": 17, "percent_of_heat_capacity_that_carries_half_the_heat": 0.14}, "frequency_below_which_heat_is_carried_cm-1": {"50%": 48, "90%": 131}, "percent_of_heat_by_frequency_cm-1": {"0 to 20": 8, "20 to 40": 31, "40 to 60": 21, "60 to 80": 12, "80 to 100": 9, "100 to 120": 7, "120 to 140": 5, "140 to 160": 2, "160 to 180": 1, "over 180": 4}, "percent_of_heat_by_branch": {"1": 17, "2": 18, "3": 20, "4": 6, "5": 5, "6": 3, "7 to 54": 31}, "modes_that_carry_the_most_heat": [{"branch": 3, "at": "q = (1/13, 0, 0)", "equivalent_wavevectors": 2, "frequency_cm-1": 36, "speed_km_per_s": 5.3, "lifetime_ps": 36, "percent_of_heat": 4.7}, {"branch": 2, "at": "q = (1/13, 1/3, 1/5)", "equivalent_wavevectors": 8, "frequency_cm-1": 30, "speed_km_per_s": 2.7, "lifetime_ps": 33, "percent_of_heat": 3.0}, {"branch": 3, "at": "q = (1/13, 1/3, 0)", "equivalent_wavevectors": 4, "frequency_cm-1": 44, "speed_km_per_s": 4.7, "lifetime_ps": 17, "percent_of_heat": 2.8}, {"branch": 3, "at": "q = (0, 1/3, 1/5)", "equivalent_wavevectors": 4, "frequency_cm-1": 36, "speed_km_per_s": 4.0, "lifetime_ps": 23, "percent_of_heat": 2.5}, {"branch": 3, "at": "q = (0, 0, 1/5)", "equivalent_wavevectors": 2, "frequency_cm-1": 22, "speed_km_per_s": 4.1, "lifetime_ps": 43, "percent_of_heat": 2.5}, {"branch": 2, "at": "q = (1/13, 0, 1/5)", "equivalent_wavevectors": 4, "frequency_cm-1": 23, "speed_km_per_s": 2.7, "lifetime_ps": 46, "percent_of_heat": 2.5}, {"branch": 3, "at": "q = (0, 1/3, 0)", "equivalent_wavevectors": 2, "frequency_cm-1": 25, "speed_km_per_s": 3.8, "lifetime_ps": 30, "percent_of_heat": 1.9}, {"branch": 1, "at": "q = (0, 0, 1/5)", "equivalent_wavevectors": 2, "frequency_cm-1": 14, "speed_km_per_s": 2.5, "lifetime_ps": 77, "percent_of_heat": 1.7}], "heat_capacity_weighted_anharmonic_linewidth_percent_of_frequency": 1.8, "cubic_forces_at_classical_thermal_displacements_percent_of_harmonic": 20, "four_phonon_percent_of_heat_carrying_phonons_scattering": 8, "tunnelling_percent_of_conductivity": 7}, "ground_state": {"method": "r²SCAN", "program": "dft", "energy_above_hull_meV_per_atom": 19, "magnetic_order": "none"}, "notes_on_the_results": {"notes": ["The conductivity would be 9% higher without four-phonon scattering, and 2% lower in the relaxation-time approximation.", "Our own correction for the longest sound waves, which phono3py's mesh samples poorly, gives 13% of the conductivity.", "The grains' walls are taken to scatter every phonon. The conductivity in grains includes 0.17 W/(m K) of tunnelling, which was calculated again with the walls' scattering added to the modes' widths. The values by axis within one grain include tunnelling.", "Tunnelling isn't calculated again for the mean values without four-phonon scattering and with one isotope of each element, but is held at 0.17 W/(m K).", "By the fitted force constants, the lowest optical mode at Γ is 52 cm⁻¹, with 36% of its kinetic energy on S (16% on S1), 24% on Sr (15% on Sr2), 24% on Y and 17% on Ga; and the lowest mode of the waves that double the cell, at q = (0, 0, 1/2), is 33 cm⁻¹, moving the atoms mostly along b, with 37% of its kinetic energy on Sr (20% on Sr2 and 18% on Sr1), 31% on S, 19% on Y and 13% on Ga. Under 40 cm⁻¹ the fit can be off by tens of cm⁻¹, and can hide a weak instability. A mode can be low because its atoms are heavy, so these shares needn't show which atom is held most loosely.", "A separate calculation of its harmonic spectrum, by frozen waves, found no imaginary mode at its own wavevectors."]}, "run_times": {"this_property": ["Drawing of randomly displaced supercells: 2 s on 4 vCPUs (AMD EPYC).", "r²SCAN single point, 82 runs: from 10 s (72 atoms, 4 k-points) to 40 s (90 atoms, 12 k-points) on 16 vCPUs (AMD EPYC), summing to 24 min.", "r²SCAN DFPT permittivity and Born charges with their ground state (18 atoms, 40 k-points, further k-points of its own for the field's response): 42 s on 16 vCPUs (AMD EPYC).", "phono3py and FourPhonon, phonon Boltzmann transport with three-phonon scattering and randomly sampled four-phonon processes, after a fit of force constants to given forces (18 atoms, 390 three-phonon q-points): 5.1 min on 16 vCPUs (AMD EPYC).", "Together these used 8.1 vCPU-hours."]}}